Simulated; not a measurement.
{"formula": "Ni3S2", "space_group": "P-42_1m", "property": "electric field gradients and quadrupole couplings", "method": {"name": "r²SCAN", "program": "our DFT code", "known_error": "In our tests on 74 crystals, none a known magnet or with a U, 83 quadrupole couplings lay typically 10% from the measured ones, but small ones can be far off, and in four salts with nearly degenerate d orbitals Fe's Mössbauer splittings were mostly 1.6 to 3 times too large."}, "notes": ["The gradients are for atoms at rest. Vzz is the tensor's principal value of largest size. A coupling is the size of eQVzz/h, for the isotope's tabulated quadrupole moment Q (Stone, IAEA, INDC(NDS)-0833, 2021). A site's number counts its element's sites in the structure's order.", "The gradients are those of the magnetic state, whose order, uneven filling of the orbitals or slight distortion can give a site a gradient or an asymmetry that the structure's symmetry forbids. Where it makes a site's atoms differ, the largest is given. An NQR line leaves out the hyperfine field of that order, which would split it."], "caution": "Some of these results are doubtful; see the notes after them.", "structure": {"cell": {"a": 5.998, "c": 3.707}, "sites": [["Ni", "2a", 0, 0, 0], ["Ni", "4e", 0.1445, 0.6445, 0.2509], ["S", "4e", 0.2837, 0.7837, 0.753]], "relaxed_in": "r²SCAN", "starting_structure": "a calculated one from the Open Quantum Materials Database"}, "values": {"sites": {"Ni1": {"Vzz_1e21_V_per_m2": -4.92, "asymmetry": 0.0, "isotope": "61Ni", "quadrupole_coupling_size_MHz": 19.3, "highest_NQR_line_MHz": 9.64}, "Ni2": {"Vzz_1e21_V_per_m2": 3.34, "asymmetry": 0.97, "isotope": "61Ni", "quadrupole_coupling_size_MHz": 13.1, "highest_NQR_line_MHz": 7.49}, "S": {"Vzz_1e21_V_per_m2": -2.88, "asymmetry": 0.53, "Vzz_axis": "towards a neighbouring Ni", "isotope": "33S", "quadrupole_coupling_size_MHz": 4.83, "highest_NQR_line_MHz": 2.53}}}, "ground_state": {"method": "r²SCAN", "program": "our DFT code", "energy_above_hull_meV_per_atom": 40, "magnetic_order": "ferromagnetic", "kind_of_order_is_decided_in_this_method": false}, "notes_on_the_results": {"notes": ["By Löwdin's projections, S's p orbital along the axis of Vzz holds 1.59 electrons, and the two across it 1.53 each on average. These counts move charge from anions to cations, so they compare only between sites with like neighbours, and to about 0.03 electron. In our tests an imbalance of under 0.2 electron followed the gradient poorly.", "The gradient at Ni1 and Ni2 is less sure than the known error says. In our repeats of gradients over 0.3 × 10²¹ V/m² that passed our other checks, our DFT code's and VASP's sizes differed by over a quarter at 17 of 48 sites of Ni and 12 of 44 of Ir, against 4% of all others.", "At Ni1 and Ni2, a coarser mesh of k-points may change the gradient by up to a quarter, or by 0.04 × 10²¹ V/m² where it is small.", "Where the asymmetry is near 1, Vzz's sign and axis say little.", "The remaining notes are on the crystal's structure and ground state.", "The crystal lies 40 meV per atom above another structure of this formula, a measured one (COD 9000564) in space group R32.", "The magnetic order is undecided, since the lowest states are too close to rank with confidence. DFT often gives a metal weak moments that the real one lacks, so this one's may not be real."]}, "run_times": {"this_property": ["Our DFT code, r²SCAN single point with electric field gradients, 2 runs (10 atoms, spin-polarised): 2.7 min (1,408 k-points) and 3.8 min (2,940 k-points) on 16 vCPUs (Intel Xeon).", "Our DFT code, r²SCAN single point (10 atoms, 648 k-points, spin-polarised): 6.8 min on 4 vCPUs (Intel Xeon).", "Together these used 2.2 vCPU-hours."]}}